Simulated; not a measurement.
{"formula": "Y2Pd3AuAl4", "space_group": "P-4m2", "property": "Mössbauer parameters", "of": {"nucleus": "197Au"}, "method": {"name": "r²SCAN", "program": "dft", "known_error": "Those of linear gold(I) were 11 to 38% too small, and those of square-planar gold(III) up to 1.9 mm/s off, most of all where the measured one is near zero."}, "notes": ["Spin–orbit coupling is left out, which can move the gradients at and beside Au. In our tests it moved some heavy elements' by next to nothing, and Bi's in Bi₂Se₃ by over half.", "The line was fitted to shifts from −1.47 to +2.45 mm/s, so one outside that range may be further off."], "structure": {"cell": {"a": 4.268, "c": 10.257}, "sites": [["Y", "2g", 0, 0.5, 0.2528], ["Pd", "1a", 0, 0, 0], ["Pd", "2g", 0, 0.5, 0.6304], ["Au", "1b", 0.5, 0.5, 0], ["Al", "1c", 0.5, 0.5, 0.5], ["Al", "1d", 0, 0, 0.5], ["Al", "2g", 0, 0.5, 0.8668]], "relaxed_in": "r²SCAN", "starting_structure": "a calculated one from the Alexandria database"}, "values": {"sites": {"Au": {"isomer_shift_mm_per_s": null, "quadrupole_splitting_mm_per_s": -0.23, "Vzz_1e21_V_per_m2": -2.16, "asymmetry": 0, "Vzz_axis": "along c"}}}, "ground_state": {"method": "r²SCAN", "program": "dft", "energy_above_hull_meV_per_atom": 61, "magnetic_order": "none"}, "notes_on_the_results": {"notes": ["The parameters are for atoms at rest. Velocities are for the γ ray of 77.3 keV. The splitting has the sign of eQVzz, for the ground level's tabulated quadrupole moment Q of +547 mb (Stone, IAEA, INDC(NDS)-0833, 2021).", "At Au the isomer shift comes out as +4.47 mm/s.", "At Au, a coarser mesh of k-points changes the quadrupole splitting by 0.03 mm/s.", "By Löwdin's projections in the DFT code, Au's d orbitals hold 9.57 electrons, and dxy + dx²−y² − (dxz + dyz)/2 − dz² is 0.00, with z along the axis of Vzz. These counts move charge from anions to cations, so they compare only between sites with like neighbours, and to about 0.03 electron. A positive imbalance makes Vzz more positive, but uneven p orbitals, which aren't counted, often outweigh it.", "The isomer shift is against a source in Pt, from the density at the nucleus by a straight line that is fitted to the measured shifts of 12 sites. It misses those by nearly a fifth of their range, so the shift isn't given as a value."]}, "run_times": {"this_property": ["r²SCAN single point with electric field gradients (10 atoms, 2,250 k-points): 59 s on 4 vCPUs (Intel Xeon).", "r²SCAN single point with electric field gradients on a coarser k-mesh as a check (10 atoms, 968 k-points): 1.8 min on 4 vCPUs (Intel Xeon).", "r²SCAN single point (10 atoms, 486 k-points): 25 s on 4 vCPUs (AMD EPYC).", "Together these used 13 vCPU-minutes."]}}